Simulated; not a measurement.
{"formula": "K5Pa3Se8", "space_group": "R-3m", "property": "a calculation that gave no result", "of": {"calculation": "an absorption spectrum", "settings": {"gap": "HSE06", "wavelength": 589, "thickness": 500}}, "method": {"name": "an absorption spectrum, for the crystal as relaxed in r²SCAN+rVV10", "program": "dft"}, "notes": ["The remaining notes are on the crystal's structure and ground state.", "Few compounds of Pa have been made, so a missing competing phase is likelier than usual.", "A partly filled 5f shell has several states in r²SCAN, and a calculation can end in one that is up to 0.1 eV per atom above the lowest, with another gap and another ranking of the magnetic orders.", "r²SCAN+rVV10 can choose the wrong magnetic order, or give one to a crystal that really has none."], "caution": "The crystal's structure or ground state is in some doubt; see the notes after the results.", "structure": {"cell": {"a": 8.67, "c": 22.599}, "sites": [["K", "3a", 0, 0, 0], ["K", "3b", 0, 0, 0.5], ["K", "9d", 0.5, 0, 0.5], ["Pa", "9e", 0.5, 0, 0], ["Se", "6c", 0, 0, 0.2626], ["Se", "18h", 0.1545, 0.8455, 0.5961]], "relaxed_in": "r²SCAN+rVV10", "starting_structure": "a calculated one from the Alexandria database"}, "ground_state": {"method": "r²SCAN+rVV10", "program": "dft", "energy_above_hull_meV_per_atom": 44, "magnetic_order": "antiferromagnetic"}, "notes_on_the_results": {"notes": ["The electrons settled in another state when the spectrum was calculated.", "The remaining notes are on the crystal's structure and ground state.", "The ground state's moments on protactinium are the spins alone, without the orbital moments that spin–orbit coupling brings. The real moments on protactinium, and their order, may be quite different, or they may vanish.", "In its magnetic order, a distortion strains the crystal by up to 0.4% and shifts atoms by up to 0.05 Å, which is averaged out in the structure that is given.", "The ground state's band edges weren't searched for again with spin–orbit coupling, so its gap with that may be too wide.", "In r²SCAN+rVV10, a gap as narrow as this crystal's is often half the real one, or less."]}, "run_times": {"this_calculation": ["r²SCAN+rVV10 single point with independent-particle optics (32 atoms, 108 k-points, 1 k-point for the optics, 114 empty bands, spin-polarised): 54 min on 16 vCPUs (Intel Xeon)."]}}